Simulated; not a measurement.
{"material": "amorphous B₆₄Si₁₉Al₁₇ oxynitride with 50% N", "nominal_atomic_percent": {"Al": 7.47, "B": 28.12, "N": 28.03, "O": 28.03, "Si": 8.35}, "how_its_cells_were_made": "The learned potential PET-MAD-S 1.6 cooled 6 melts of about 99 atoms (starting temperature 3200 to 4200 K) at 88 to 120 K/ps, with its pressure corrected to DFT's, to 45% of their starting temperature, and then to 300 K in a few ps. VASP, in r²SCAN+rVV10 without spin, then relaxed each glass's atoms and volume at 0 K. Springs kept the hot anions from pairing. So fast a quench leaves more disorder than a real glass has, and the composition may really crystallise or unmix.", "caution": "Some of these results are doubtful; see the notes after them.", "cell": "Number 2 of 6. One cell's values scatter about the glass's.", "atoms_in_the_cell": {"Al": 7, "B": 28, "N": 27, "O": 28, "Si": 8}, "structure": {"method": "A learned potential's quench, last relaxed in r²SCAN+rVV10 by our DFT code.", "cubic_cell_side_angstrom": 10.275, "positions_angstrom": {"Al": [[8.48, 5.28, 6.35], [6.51, 0.05, 8.72], [4.32, 8.03, 5.11], [5.07, 0.44, 2.5], [3.18, 8.65, 1.9], [2.21, 0.23, 4.35], [5.31, 6.57, 2.89]], "B": [[1.12, 5.29, 0.02], [1.99, 2.98, 0.04], [3.94, 3.68, 6.53], [7.45, 0.23, 0.76], [5.21, 4.95, 9.38], [2.14, 8.61, 6.61], [4.1, 7.17, 9.75], [6.33, 10.05, 4.93], [4.95, 2.2, 10.24], [8.06, 7.39, 2.4], [5.57, 8.93, 0.32], [9.87, 7.17, 5.58], [8.91, 3.42, 3.95], [1.02, 6.66, 1.97], [6.25, 2.87, 6.13], [8.16, 3.09, 7.65], [2.08, 4.23, 8.32], [1.16, 5.67, 4.19], [1.93, 8.18, 10.07], [0.74, 9.39, 8.42], [1.92, 4.38, 2.16], [6.72, 6.16, 0.65], [5.14, 4.08, 4.36], [7.76, 0.9, 6.56], [7.78, 5.15, 9.0], [5.12, 2.65, 8.39], [3.17, 1.32, 1.6], [9.18, 6.25, 0.42]], "N": [[6.03, 8.7, 5.35], [8.35, 1.25, 0.23], [1.57, 5.63, 2.81], [5.35, 1.39, 9.02], [2.27, 7.27, 7.11], [7.77, 4.44, 7.77], [4.88, 3.53, 9.51], [2.97, 7.35, 0.35], [5.07, 2.98, 6.97], [0.28, 6.25, 0.81], [8.07, 0.19, 7.8], [9.85, 6.5, 6.84], [0.87, 8.1, 9.09], [2.95, 4.46, 7.19], [1.29, 5.32, 8.87], [4.32, 6.02, 8.83], [6.81, 9.51, 0.02], [9.02, 2.62, 2.92], [2.06, 1.72, 0.74], [0.3, 0.29, 9.17], [8.0, 6.61, 1.21], [3.11, 0.24, 2.69], [1.77, 4.22, 0.75], [6.6, 5.35, 9.78], [7.47, 2.3, 6.67], [4.54, 1.73, 1.27], [10.2, 0.2, 1.8]], "O": [[5.13, 4.95, 3.4], [4.97, 8.27, 9.54], [2.96, 9.15, 5.57], [8.85, 8.04, 5.23], [9.22, 2.56, 8.36], [2.07, 9.44, 0.44], [8.93, 4.25, 4.92], [3.87, 3.78, 5.06], [6.19, 3.39, 4.86], [1.18, 9.48, 7.11], [2.09, 1.85, 5.07], [7.39, 0.41, 2.16], [1.35, 4.55, 4.97], [1.28, 8.02, 2.34], [9.06, 8.23, 2.68], [5.47, 0.49, 4.18], [4.42, 6.5, 5.96], [2.04, 3.01, 8.94], [8.95, 5.71, 9.46], [7.53, 0.31, 5.35], [2.43, 3.36, 2.92], [5.53, 6.53, 1.21], [4.95, 9.15, 1.53], [7.01, 7.28, 3.36], [7.14, 6.17, 5.7], [0.48, 6.8, 4.58], [0.66, 9.69, 4.23], [4.01, 7.67, 3.38]], "Si": [[9.07, 1.05, 8.93], [1.0, 0.42, 0.47], [3.56, 6.12, 7.27], [2.3, 3.31, 4.52], [0.12, 9.14, 2.85], [8.85, 1.32, 1.94], [0.83, 6.72, 7.97], [7.29, 7.61, 5.08]]}}, "density": {"method": "The volume that VASP's r²SCAN+rVV10 gave after the learned potential's quench.", "known_error": "It was 4% from the measured density (root mean square) in 45 oxide glasses and dense films.", "g_per_cm3": 2.36}, "thermal_conductivity": {"method": "Calculated by the harmonic theory of Allen and Feldman, in r²SCAN+rVV10 without spin, by our plane-wave PAW DFT code. That relaxed the cell's atoms again at its volume, to 0.003 eV/Å, and found its force constants by perturbation theory, at 500 eV and Γ. They were interpolated to 4×4×4 wavevectors, with the long-ranged forces of the Born charges. A mode's diffusivity sums its couplings to the others by the heat flux, and we gave that sum's delta function a Gaussian's standard deviation of 2.1 meV, which is four spacings of the lower half of the modes. The modes have Bose–Einstein statistics, and the structure is frozen at every temperature. Anharmonicity, the long free paths of sound waves, any electrons' heat and a film's interfaces are left out.", "known_error": "It usually reads low, and it failed its check on films. For about 55 bulk oxide glasses at room temperature, it gave a median 0.8 of the measured value, and 0.65 to 1.1 for eight in ten. About a quarter of those were measured as diffusivities, which we multiplied by our own heat capacities. For 19 oxide and nitride films the median was 0.8 too, but that range was 0.5 to 1.6, and it predicted the changes between one laboratory's films no better than assuming none. In–Zn and In–Ga–Zn oxides read 0.45 to 0.75, and no oxide of Hf or Zr could be checked. Other temperatures are nearly unchecked, and the cold values can be much lower still, as Si₃N₄'s was at 100 K.", "at_300_k_w_per_m_k": 0.946, "along_x_y_and_z_at_300_k_w_per_m_k": [0.857, 0.998, 0.983], "by_temperature_w_per_m_k": {"100 K": 0.375, "150 K": 0.57, "200 K": 0.724, "250 K": 0.847, "300 K": 0.946, "400 K": 1.09, "500 K": 1.19, "600 K": 1.26}}, "dielectric_response": {"method": "Perturbation theory in r²SCAN+rVV10 by our DFT code, on a shifted 2×2×2 mesh, with the ions' part from the harmonic modes at Γ. One soft mode can dominate that part in a cell.", "known_error": "These weren't themselves checked against measurements. In 356 oxide cells both constants were a median 2% above those of a method in VASP, whose static constant erred by about 25% against measured oxides. That one was 1.6 to 1.8 times too high for five of nine films with much La or Zr, and only 0.4 to 0.6 of the four highest measured constants, those of Nb₂O₅, SrTa₂O₆, LaLuO₃ and a bismuth borate.", "electronic_dielectric_constant": 3.0, "static_dielectric_constant": 5.77, "mean_born_charges_e": {"Al": 2.81, "B": 2.12, "N": -2.05, "O": -1.77, "Si": 3.23}}, "notes_on_the_results": {"caution": ["In this cell, as last relaxed in r²SCAN+rVV10 by our DFT code, boron has only two neighbours within 2 Å at 1 of 28 sites. The learned potential's fast quench often leaves such atoms, which a real glass needn't have. In r²SCAN+rVV10, cells with them typically have a harmonic mode at 1,800 to 2,100 cm⁻¹, which cells without them lack."]}, "run_times": ["r²SCAN+rVV10 relaxation, perturbation theory with a field and Allen–Feldman sums in our DFT code (98 atoms): 320 s on 16 vCPUs (AMD EPYC)."]}